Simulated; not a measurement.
{"formula": "Bi7Ta3O18", "space_group": "P1", "property": "point defect", "of": {"defect": "interstitial Bi"}, "method": {"name": "r²SCAN supercell at one k-point, searched from several starting structures in PBEsol, relaxed in VASP, given its energies by single points in our DFT code, corrected for its size, and set against HSE06's band edges", "program": "VASP 6.6.1 for the supercells' structures, with our DFT code for their energies, our DFT code for the band edges and the permittivity, and pydefect 0.10.1 for the correction", "known_error": "This sort of defect wasn't checked systematically, but donors' levels deeper than 0.1 eV were 0.4 eV from measured ones on average, and anion vacancies' 0.6 eV; formation energies were 0.5 eV off for Schottky and Frenkel pairs, nearly all in halides, and a like calculation of neutral oxygen vacancies was 0.8 eV off. All those tests but the oxygen vacancies' had VASP's energies for the supercells, and not our DFT code's. The cells weren't relaxed again in our DFT code, which would usually change the energies only slightly."}, "notes": ["Charges from +3 to +1 were calculated, in a supercell of 112 atoms whose images lie 10.1 Å apart. There, at one mean-value k-point, away from Γ, VASP relaxed twelve defect structures with PBEsol, and then, with r²SCAN, the best at each charge that the defect held. A relaxation stops, often at its first step in the second functional, once it is predicted to gain under 4 meV more in the first or 8 meV in the second, and that gain is counted. One that runs out of steps may have up to 50 meV left. The size correction (after Kumagai and Oba) uses a static permittivity of 36 to 100 by axis.", "Only its likeliest places were calculated, so a lower one may have been missed. Only the nearest neighbours are listed, so longer bonds may be left out. In such a compound of Bi and Ta, HSE06's gap may be too wide as well as too narrow, and the levels' depths err with it. The edges' error also passes into the formation energies of charged states, and of those with a shallow or localised carrier.", "The remaining notes are on the crystal's structure and ground state.", "With spin–orbit coupling a gap in r²SCAN is usually too narrow, so it needn't be nearer the real one than the gap without."], "caution": "Some of these results are doubtful; see the notes after them.", "structure": {"cell": {"a": 6.655, "b": 7.613, "c": 16.687, "alpha": 103.15, "beta": 94.23, "gamma": 90.06}, "sites": [["Bi", "1a", 0, 0, 0], ["Bi", "1a", 0.0025, 0.4811, 0.9764], ["Bi", "1a", 0.132, 0.0336, 0.5845], ["Bi", "1a", 0.1297, 0.5413, 0.6197], ["Bi", "1a", 0.2998, 0.9045, 0.7992], ["Bi", "1a", 0.3573, 0.3889, 0.7959], ["Bi", "1a", 0.4681, 0.7556, 0.016], ["Bi", "1a", 0.4751, 0.2534, 0.0173], ["Bi", "1a", 0.6162, 0.8046, 0.616], ["Bi", "1a", 0.6292, 0.2927, 0.5884], ["Bi", "1a", 0.669, 0.0984, 0.2009], ["Bi", "1a", 0.7206, 0.5939, 0.1897], ["Bi", "1a", 0.9013, 0.7033, 0.4116], ["Bi", "1a", 0.9587, 0.2159, 0.4048], ["Ta", "1a", 0.1915, 0.8427, 0.188], ["Ta", "1a", 0.1952, 0.341, 0.1902], ["Ta", "1a", 0.418, 0.4611, 0.4167], ["Ta", "1a", 0.4237, 0.9566, 0.4119], ["Ta", "1a", 0.828, 0.6462, 0.7936], ["Ta", "1a", 0.8334, 0.1417, 0.7908], ["O", "1a", 0.1228, 0.579, 0.7598], ["O", "1a", 0.1276, 0.1781, 0.7781], ["O", "1a", 0.1179, 0.505, 0.434], ["O", "1a", 0.1239, 0.9272, 0.4443], ["O", "1a", 0.1348, 0.5978, 0.2007], ["O", "1a", 0.1625, 0.3143, 0.0606], ["O", "1a", 0.1655, 0.739, 0.0616], ["O", "1a", 0.2421, 0.0777, 0.1605], ["O", "1a", 0.2882, 0.8222, 0.6656], ["O", "1a", 0.303, 0.9275, 0.2993], ["O", "1a", 0.3086, 0.9812, 0.9652], ["O", "1a", 0.3179, 0.3677, 0.2978], ["O", "1a", 0.316, 0.4717, 0.9347], ["O", "1a", 0.333, 0.3243, 0.6473], ["O", "1a", 0.3575, 0.2192, 0.4375], ["O", "1a", 0.4568, 0.9779, 0.5372], ["O", "1a", 0.4601, 0.563, 0.5369], ["O", "1a", 0.4711, 0.6983, 0.3952], ["O", "1a", 0.4912, 0.3664, 0.156], ["O", "1a", 0.4913, 0.7872, 0.1577], ["O", "1a", 0.5472, 0.1005, 0.8026], ["O", "1a", 0.553, 0.7032, 0.8035], ["O", "1a", 0.6449, 0.0378, 0.0725], ["O", "1a", 0.6947, 0.0068, 0.4012], ["O", "1a", 0.6992, 0.4034, 0.4058], ["O", "1a", 0.7378, 0.5294, 0.0644], ["O", "1a", 0.7766, 0.5397, 0.6687], ["O", "1a", 0.7744, 0.1382, 0.6723], ["O", "1a", 0.798, 0.41, 0.8208], ["O", "1a", 0.8812, 0.7813, 0.5385], ["O", "1a", 0.8872, 0.8817, 0.764], ["O", "1a", 0.9038, 0.1604, 0.912], ["O", "1a", 0.9113, 0.8939, 0.197], ["O", "1a", 0.9153, 0.2987, 0.2016], ["O", "1a", 0.9311, 0.7474, 0.9066], ["O", "1a", 0.9693, 0.2572, 0.533]], "relaxed_in": "r²SCAN", "starting_structure": "a measured one from the Crystallography Open Database"}, "values": {"host_band_gap_eV": 3.66, "stable_charges": [3, 1], "further_charges_may_be_stable": true, "transition_levels": [{"charges": "+3/+1", "above_valence_band_eV": 2.51, "below_conduction_band_eV": 1.15}], "formation_energy_with_fermi_level_at_valence_band_top_eV": {"+3": -3.72, "+1": 1.31}, "formation_energy_with_fermi_level_in_mid_gap_eV": 1.78, "growth_for_these_energies": {"favours_the_defect": "most", "chemical_potentials_from_elements_at_0_K_eV": {"Bi": 0.0}, "in_equilibrium_with": ["elemental Bi"]}, "opposite_growth": {"chemical_potentials_from_elements_at_0_K_eV": {"Bi": -1.59}, "in_equilibrium_with": ["O₂ gas at 1000 K and 1 bar", "solid Bi₄Ta₂O₁₁ from the Materials Project"], "adds_to_formation_energy_eV": 1.59}}, "ground_state": {"method": "r²SCAN", "program": "our DFT code", "energy_above_hull_meV_per_atom": 3, "magnetic_order": "none"}, "notes_on_the_results": {"notes": ["Aligned by the mean electrostatic potential, HSE06's valence-band top lies 0.47 eV below r²SCAN's, and its conduction-band bottom 0.21 eV above r²SCAN's, whose gap is 2.98 eV with the supercell's settings. These values leave out spin–orbit coupling, which narrows the ground state's gap by 0.33 eV. Unless it is said below, a deep level stays put while those edges move, so its depth changes by that edge's shift.", "The formation energies and levels are from single points in our DFT code with r²SCAN, at the same k-point, on the structures that VASP relaxed: the perfect cell's and the defect's at charges of +3, +2 and +1, and also as the trapped electron distorts it. The elements' energies are our DFT code's too, as the chemical potentials are. The structures, the spins, the orbitals that decide which states count, the band masses and the relaxation that follows a capture are VASP's. So are r²SCAN's own gap and band edges above.", "The level (+3/+1) takes more than one electron at once (negative U), and there the charge +2 lies 0.47 eV higher with its electron self-trapped (and its self-interaction taken out). It isn't known whether the defect can turn negative.", "At a charge of +3, it has 5 O at 2.19 to 2.56 Å. At a charge of +1, it has 4 O at 2.27 to 2.40 Å, and one Bi atom has moved 1.4 Å away from it.", "These energies put the crystal 3 meV per atom above its competing phases of other formulas, which is within the functional's error, so it is taken as level with them, which narrows the chemical potentials' range or fixes them.", "The following capture's numbers are only for information, and aren't settled, since one of its two states is never stable. At a charge of +2 the defect can capture a hole from the valence-band top, which frees 2.98 eV. The atoms then move, by 4.7 amu^½ Å in mass-weighted distance, and give 0.97 eV to phonons, so the emission peaks at 2.01 eV. Of that relaxation, 0.24 eV is the correction for the cell's size, mostly for the ions' polarisation beyond it. The motion and its forces are only those within the cell. By the forces that set off that motion, the phonons' mean energy is 45 meV, and so the Huang–Rhys factor is 22. That makes the band 0.49 eV wide at half its height in the cold, and 0.59 eV at 300 K. The two states' parabolas cross 1.0 eV up, which is the classical barrier to capture without light. Any error in HSE06's gap passes into these energies. This capture is at the level (+3/+2), 2.98 eV above the valence-band top and 0.68 eV below the conduction-band bottom. That isn't among the levels above, since the state at a charge of +2 misses being stable by 0.47 eV where it comes nearest. In that state the electron traps itself. It is shared by two Bi, which close from 3.20 to 3.02 Å and hold 32% and 21% of its orbital.", "The search stops at a charge of +3, though the defect has more electrons to lose. So a level may be missing, and the formation energy too high where the Fermi level is low.", "These further numbers aren't settled. With a calculated band mass of 0.81 free-electron masses, a hydrogen-like model would bind the electron at a charge of 0 by under 0.01 eV.", "No charge more negative than +1 was calculated. The defect may rearrange again to take more carriers, so which of those are stable isn't known.", "These numbers aren't settled, and are only for information. With the Fermi level at the valence-band top, the formation energy came out at 4.97 eV or less at a charge of 0. A bound isn't a run's energy, but that of the next charge with a weakly bound carrier added.", "With the Fermi level at the valence-band top, the formation energy is −0.74 eV at a charge of +2. By these runs that charge is never stable.", "O₂ is taken as no richer than at 1000 K and 1 bar, and all else is at 0 K. With the Fermi level less than 1.24 eV above the valence-band top its energy is below zero, so it would form until it had pushed the Fermi level back.", "The remaining notes are on the crystal's structure and ground state.", "The ground state's band edges weren't searched for again with spin–orbit coupling, so its gap with that may be too wide.", "Without spin–orbit coupling, a wide gap in r²SCAN of an oxide of Bi is typically within about 10% of the measured edge of absorption."]}, "run_times": {"this_property": ["Our DFT code, r²SCAN single point (56 atoms, 12 k-points): 28 s on 16 vCPUs (AMD EPYC).", "Our DFT code, r²SCAN single point, 5 runs (1 k-point): from 47 s (112 atoms) to 2.5 min (113 atoms, spin-polarised, charged cell) on 4 vCPUs (Intel Xeon), summing to 8.6 min.", "Our DFT code, HSE06 single point with band energies (56 atoms, 9 k-points, bands at 3 k-points): 6.4 min on 32 vCPUs (AMD EPYC).", "Our DFT code, r²SCAN single point with band energies (56 atoms, 32 k-points, bands at 4 k-points): 45 s on 16 vCPUs (AMD EPYC).", "Our DFT code, r²SCAN single point with band energies (56 atoms, 32 k-points, bands at 12 k-points): 4.7 min on 4 vCPUs (Intel Xeon).", "Our DFT code, r²SCAN DFPT Γ-point phonons, permittivity and Born charges with their ground state (56 atoms, 12 k-points, further k-points of its own for the field's response): 12 min on 16 vCPUs (AMD EPYC).", "pydefect, finite-size charge corrections, 23 runs: 3 to 10 s each on 4 vCPUs (AMD EPYC), summing to 1.8 min.", "Its runs, timed or not, include those on the perfect crystal, and any on an element, but not those behind its hull of competing phases."]}}